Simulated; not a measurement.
{"formula": "VMnRuZn", "space_group": "F-43m", "property": "magnetocrystalline anisotropy and orbital moments", "method": {"name": "r²SCAN with spin–orbit coupling, by second variation with a local stand-in for r²SCAN's exchange–correlation kernel in the spins' response", "program": "dft", "known_error": "We haven't tested its orbital moments against measurements."}, "notes": ["Orbital moments are means over a site's atoms, within atomic spheres, in second variation, and positive where parallel to the atom's spin.", "The finest k-mesh has 729 points, with 43 empty bands and a smearing of 0.1 eV.", "The remaining notes are on the crystal's structure and ground state.", "r²SCAN can give a metal moments that are too large, or that the real one lacks, and can choose the wrong order."], "structure": {"cell": {"a": 5.978}, "sites": [["V", "4a", 0, 0, 0], ["Mn", "4c", 0.25, 0.25, 0.25], ["Ru", "4d", 0.75, 0.75, 0.75], ["Zn", "4b", 0.5, 0.5, 0.5]], "relaxed_in": "r²SCAN", "starting_structure": "a calculated one from the Open Quantum Materials Database"}, "values": {"anisotropy_constant_MJ_per_m3": null, "spin_magnetisation_T": 0.45, "orbital_moments_μB": {"spins along a": {"V": -0.015, "Mn": 0.022, "Ru": 0.023}}}, "ground_state": {"method": "r²SCAN", "program": "dft", "energy_above_hull_meV_per_atom": 65, "magnetic_order": "ferrimagnetic"}, "notes_on_the_results": {"notes": ["In the calculated order, spins are opposed in all of the Mn–V pairs at 2.59 Å. The real crystal's pattern can be another.", "Spin–orbit coupling is added to the collinear state by second variation. In r²SCAN the spin moments within atomic spheres are V −1.38, Mn 3.26, Ru 0.39 μB.", "The crystal and its order are cubic, so to second order in the coupling no direction is favoured. The fourth-order constant that is left isn't calculated. In a metal it is usually some hundredths of a MJ/m³, but can be much more where an atom has a large orbital moment."]}, "run_times": {"this_property": ["r²SCAN single point with force-theorem magnetic anisotropy (4 atoms, 9×9×9 k-mesh, spin-polarised): 51 s on 4 vCPUs (Intel Xeon)."]}}